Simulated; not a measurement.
{"formula": "Mg3Al", "space_group": "P6_3/mmc", "property": "plasma frequency and Fermi velocity", "method": {"name": "r²SCAN", "program": "The DFT code and BoltzTraP2 26.3.1", "known_error": "In our tests on 28 metals, its plasma frequencies missed the measured ones by 13% in the median and were mostly too high, most of all in the magnets Fe and FeSn, at 1.7 and 2.6 times the measured."}, "notes": ["BoltzTraP2 interpolated the bands from 1729 irreducible k-points. The sums over the Fermi surface are at 300 K, without spin–orbit coupling. The plasma frequency is Drude's, unscreened. All electrons are taken to have one mean free path λ, which isn't calculated. Correlations that make electrons heavier are left out."], "values": {"plasma_frequency_eV": 7.03, "rms_fermi_velocity_1e5_m_per_s": 9.21, "resistivity_times_mean_free_path_1e-16_ohm_m2": 9.76, "lowest_plasma_frequency_eV": 6.88, "highest_plasma_frequency_eV": 7.31, "resistivity_times_mean_free_path_along_best_axis_1e-16_ohm_m2": 9.09, "resistivity_times_mean_free_path_along_worst_axis_1e-16_ohm_m2": 10.1}, "structure": {"cell": {"a": 6.155, "c": 5.023}, "sites": [["Mg", "6h", 0.8304, 0.6608, 0.25], ["Al", "2c", "1/3", "2/3", 0.25]], "relaxed_in": "r²SCAN", "starting_structure": "a calculated one from the Open Quantum Materials Database"}, "ground_state": {"method": "r²SCAN", "program": "dft", "energy_above_hull_meV_per_atom": 19, "magnetic_order": "none"}, "notes_on_the_results": {"notes": ["The plasma frequency is 6.88 eV in the ab plane and 7.31 along c, with a root mean square of 7.03. On their own k-mesh, these sums have 0.46 states per eV and atom at the Fermi level.", "The resistivity times λ is 10.1 × 10⁻¹⁶ Ω m² in the ab plane and 9.09 along c, with a harmonic mean of 9.76."]}, "run_times": {"this_property": ["r²SCAN single point with band energies, 2 runs (8 atoms, 392 k-points): 9 s (bands at 50 k-points) and 11 s (bands at 112 k-points) on 4 vCPUs (AMD EPYC).", "r²SCAN single point with band energies, 7 runs (8 atoms, 392 k-points): from 6 s (bands at 320 k-points) to 15 s (bands at 1,729 k-points) on 16 vCPUs (AMD EPYC), summing to 64 s.", "BoltzTraP2, band interpolation and Boltzmann transport, 5 runs (8 atoms, 8 bands): from 12 s (270 irreducible k-points) to 46 s (1,729 irreducible k-points) on 4 vCPUs (AMD EPYC), summing to 1.7 min.", "Together these used 25 vCPU-minutes."]}}